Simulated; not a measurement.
{"formula": "CaZrV2O8", "space_group": "I-4m2", "property": "point defect", "of": {"defect": "Zr on V's site", "site": ["V", "2b", 0, 0, 0.5]}, "method": {"name": "HSE06 supercell at one k-point, with the atoms held where r²SCAN left them after a search in PBEsol, and corrected for its size", "program": "VASP 6.6.1, with our DFT code for the band gap and the permittivities, and pydefect 0.10.1 for the correction"}, "notes": ["Only the nearest neighbours are listed, so longer bonds may be left out.", "In such a compound of V, HSE06's gap may be too wide as well as too narrow, and the levels' depths err with it.", "The remaining notes are on the crystal's structure and ground state.", "In our tests on thirteen oxides of pentavalent V, the gap in r²SCAN was from 13% narrower than the measured one to 30% wider, and more often wider."], "caution": "Some of these results are doubtful; see the notes after them.", "structure": {"cell": {"a": 7.011, "c": 6.143}, "sites": [["Ca", "2a", 0, 0, 0], ["Zr", "2c", 0, 0.5, 0.25], ["V", "2b", 0, 0, 0.5], ["V", "2d", 0, 0.5, 0.75], ["O", "8i", 0.1964, 0, 0.6649], ["O", "8i", 0.3219, 0, 0.0612]], "relaxed_in": "r²SCAN", "starting_structure": "a calculated one from the Materials Project"}, "values": {"host_band_gap_eV": 3.98, "stable_charges": null, "transition_levels": [{"charges": "+2/-1", "above_valence_band_eV": null, "below_conduction_band_eV": null}]}, "ground_state": {"method": "r²SCAN", "program": "our DFT code", "energy_above_hull_meV_per_atom": 0, "magnetic_order": "none"}, "notes_on_the_results": {"notes": ["Charges from +3 to −1 were calculated, in a supercell of 72 atoms whose images lie 9.9 Å apart. There, at one mean-value k-point, away from Γ, VASP relaxed 23 defect structures with PBEsol, and then, with r²SCAN, the best at each charge that the defect held. A relaxation stops, often at its first step in the second functional, once it is predicted to gain under 4 meV more in the first or 8 meV in the second, and that gain is counted. One that runs out of steps may have up to 50 meV left. The size correction (after Kumagai and Oba) uses a static permittivity of 13 to 21 by axis. Of two sites it is on the one that is lowest at a charge of −1, by 0.53 eV in PBEsol. Its other charges were started only there, and on another site its levels may differ.", "VASP then ran HSE06 on six of the defect's structures and on the perfect cell, with the atoms held. Those are the states that were stable in r²SCAN or might become so, with any other spin that lay lowest in PBEsol but that neither of the two could hold, and the hybrid hasn't tested any other charge. The valence-band top is the perfect cell's highest level, moved by r²SCAN's step from its k-point to the true top, and the gap of 4.0 eV is HSE06's by our DFT code.", "The study in r²SCAN has these doubts. The closed shell at a charge of +1 came out unstable beside a stable open one, from whose structure it wasn't started. So a lower form or spin of it may have been missed, and its energy and levels aren't settled. The hybrid ran only on its structures, so a level beside a charge of +1 isn't settled here either.", "As the Fermi level rises through the gap, the defect's charge seems to go from +2 to −1. (+2/−1) isn't settled, and came out 1.55 eV above the valence-band top and 2.43 eV below the conduction-band bottom. It takes more than one electron at once (negative U), and there the charge +1 lies 0.71 eV higher and 0 lies 0.89 eV higher.", "Counting from the valence-band top, the study from r²SCAN's energies, in the same gap, has (+2/−1) at 1.41 eV. Not all of that study's levels are settled.", "At a charge of −1, it has 4 O at 1.93 Å, where V had 4 O at 1.71 Å. At a charge of +2, with one unpaired electron and 95% of the atoms' spin on two O, it has 6 O at 1.96 to 2.25 Å, where V had 4 O at 1.71 Å (of which 1 O is now 2.40 Å away), and lies 1.4 Å off the site, and 2 O atoms have moved 1.0 to 1.2 Å towards the defect's site, and two O have formed a bond of 1.36 Å.", "At a charge of +2, HSE06 leaves a force of 1.6 eV/Å, net of any in the perfect cell, on an atom, so that state might gain up to some tenths of an eV by relaxing.", "At a charge of +3 at least one starting structure didn't settle, or rearranged the whole cell, and is left out. Where Zr has a partly filled d or f shell, its levels are less sure, since its structures and spins come from semilocal functionals, and a hybrid too can misplace such a shell."], "on_the_method": {"known_error": "This sort of defect wasn't checked systematically, but donors' levels deeper than 0.1 eV were 0.3 eV from measured ones on average, and anion vacancies' 0.5 eV."}}, "run_times": {"this_property": ["Our DFT code, r²SCAN single point (12 atoms, 4×4×4 k-mesh): 4 s on 4 vCPUs (AMD EPYC 9R45).", "Our DFT code, HSE06 single point with band energies (12 atoms, 4×4×4 k-mesh, bands at 1 k-point): 28 s on 16 vCPUs (AMD EPYC).", "Our DFT code, r²SCAN single point with band energies (12 atoms, 5×5×5 k-mesh, bands at 4 k-points): 8 s on 4 vCPUs (AMD EPYC).", "Our DFT code, r²SCAN DFPT Γ-point phonons, permittivity and Born charges with their ground state (12 atoms, 5×5×5 k-mesh, further k-points of its own for the field's response): 1.8 min on 4 vCPUs (Intel Xeon Platinum 8488C).", "pydefect, finite-size charge corrections, 33 runs: 2 to 4 s each on 4 vCPUs, summing to 82 s.", "Its runs, timed or not, include those on the perfect crystal, and the semilocal search for the defect's structures."]}}